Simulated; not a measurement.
{"formula": "LaMgSb2", "space_group": "P4/nmm", "property": "plasma frequency and Fermi velocity", "method": {"name": "r²SCAN+rVV10", "program": "The DFT code and BoltzTraP2 26.3.1", "known_error": "In our tests on 28 metals, its plasma frequencies missed the measured ones by 13% in the median and were mostly too high, most of all in the magnets Fe and FeSn, at 1.7 and 2.6 times the measured."}, "notes": ["BoltzTraP2 interpolated the bands from 243 irreducible k-points. The sums over the Fermi surface are at 300 K, without spin–orbit coupling. The plasma frequency is Drude's, unscreened. All electrons are taken to have one mean free path λ, which isn't calculated. Correlations that make electrons heavier are left out.", "These are the figures of the magnetic order that is given, and can change much with that order.", "The remaining notes are on the crystal's structure and ground state.", "r²SCAN+rVV10 can give a metal moments that are too large, or that the real one lacks, and can choose the wrong order."], "structure": {"origin_choice": 2, "cell": {"a": 4.457, "c": 11.234}, "sites": [["La", "2c", 0.25, 0.25, 0.2827], ["Mg", "2a", 0.75, 0.25, 0], ["Sb", "2b", 0.75, 0.25, 0.5], ["Sb", "2c", 0.25, 0.25, 0.8323]], "relaxed_in": "r²SCAN+rVV10", "starting_structure": "a calculated one from the Alexandria database"}, "values": {"plasma_frequency_eV": 3.6, "rms_fermi_velocity_1e5_m_per_s": 6.24, "resistivity_times_mean_free_path_1e-16_ohm_m2": 26.1, "lowest_plasma_frequency_eV": 2.33, "highest_plasma_frequency_eV": 4.1, "resistivity_times_mean_free_path_along_best_axis_1e-16_ohm_m2": 21.8, "resistivity_times_mean_free_path_along_worst_axis_1e-16_ohm_m2": 42.6, "spin_polarisation_of_current_percent": -1}, "ground_state": {"method": "r²SCAN+rVV10", "program": "dft", "energy_above_hull_meV_per_atom": 62, "magnetic_order": "ferromagnetic", "kind_of_order_is_decided_in_this_method": false}, "notes_on_the_results": {"notes": ["The plasma frequency is 4.10 eV in the ab plane and 2.33 along c, with a root mean square of 3.60.", "The resistivity times λ is 21.8 × 10⁻¹⁶ Ω m² in the ab plane and 42.6 along c, with a harmonic mean of 26.1.", "The mean plasma frequency is 2.54 eV for the majority spin and 2.56 eV for the minority spin, which add in squares. In these sums the two spins have 0.24 and 0.12 states per eV and atom, with root-mean-square velocities of 5.35 and 7.74 × 10⁵ m/s. With one relaxation time, the current's spin polarisation is 1%, in favour of the minority spin."]}, "run_times": {"this_property": ["r²SCAN+rVV10 single point with band energies, 5 runs (8 atoms, 384 k-points, spin-polarised): from 23 s (bands at 105 k-points) to 36 s (bands at 320 k-points) on 16 vCPUs (AMD EPYC), summing to 2.2 min.", "BoltzTraP2, band interpolation and Boltzmann transport, 3 runs (8 atoms, 7 bands): from 8 s (50 irreducible k-points) to 9 s (243 irreducible k-points) on 4 vCPUs (AMD EPYC), summing to 25 s.", "Together these used 38 vCPU-minutes."]}}